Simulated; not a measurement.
{"formula": "AgIn12Sn6", "space_group": "R-3", "property": "orbital make-up of the electronic states", "method": {"name": "r²SCAN, with Löwdin's projections of the states", "program": "our DFT code", "known_error": "In our tests on 61 crystals, our DFT code and VASP agreed within 0.05 eV on a centre and 1 point on a share nine times in ten, but another choice of orbitals often changes a share by 10 to 60% of itself, and typically moves a centre by 0.1 eV, or by 0.3 for an early metal's d and 0.7 for a metal's p."}, "notes": ["Our DFT code projects the states on free atoms' orbitals, made orthogonal by Löwdin's method, and our own script averages over energy, so counts and shares are approximate.", "A shell's centre is the mean energy of the middle 80% of its filled states, over all its element's atoms, and its marks are the means around their 10% and 90% points. Its count includes its share of the bonds, so a formally empty shell has one too.", "Energies are from the Fermi level, and states are counted down to −12 eV, or −17 for In 5s, In 5p, Sn 5s and Sn 5p. A shell may have gaps between its marks, so its centre is a mean and needn't be a level. Weight in a distant band can pull a mark far out, and the centre too.", "Densities of states are of both spins, and are converged to about 5%, except beside narrow peaks and in dips. Those at the Fermi level are averaged over about 0.1 eV, so beside a steep edge they take in its tail.", "The rest of the states lies in shells that aren't named, such as most elements' outer s, or in no orbital, as between the atoms. Most metals' empty p shells aren't projected on, so their neighbours' counts and shares take in part of that weight.", "These states are calculated without spin–orbit coupling, which would split In 5p and Sn 5p.", "The remaining notes are on the crystal's structure and ground state.", "r²SCAN puts grey tin, the reference for Sn, about 0.1 eV per atom too far below white tin, the metal (against the real difference in Mehl et al., arXiv:2010.07168). So a metal's formation energy can be about 0.1 eV too high for each Sn atom, as our fit to measured intermetallics also finds, with a wide scatter. That changes its energy above the hull only where elemental Sn is a competing phase."], "values": {"filled_shells": {"Ag 4d": {"electrons_per_atom": 9.8, "centre_eV": -4.96, "lower_mark_eV": -5.8, "upper_mark_eV": -4.1}, "In 5s": {"electrons_per_atom": 1.4, "centre_eV": -4.52, "lower_mark_eV": -8.4, "upper_mark_eV": -1.0}, "In 5p": {"electrons_per_atom": 1.7, "centre_eV": -3.8, "lower_mark_eV": -8.6, "upper_mark_eV": -0.6}, "Sn 5s": {"electrons_per_atom": 1.6, "centre_eV": -6.52, "lower_mark_eV": -9.7, "upper_mark_eV": -1.8}, "Sn 5p": {"electrons_per_atom": 2.3, "centre_eV": -3.15, "lower_mark_eV": -7.5, "upper_mark_eV": -0.6}}, "states_at_the_fermi_level_per_eV_per_atom": 0.43, "mean_states_per_eV_per_atom_in_ranges_from_the_fermi_level": {"−1.5 to 0 eV": 0.44, "−0.3 to 0 eV": 0.44, "0 to 0.3 eV": 0.46, "0 to 1.5 eV": 0.48}, "shares_at_the_fermi_level_percent": {"In 5p": 40, "Sn 5p": 29, "In 5s": 20, "Sn 5s": 6, "Ag 4d": 1, "the rest": 4}, "states_at_the_fermi_level_per_eV_per_atom_of_its_element": {"Ag 4d": 0.045, "In 5s": 0.13, "In 5p": 0.27, "Sn 5s": 0.083, "Sn 5p": 0.4}}, "structure": {"cell": {"a": 14.368, "c": 8.422}, "sites": [["Ag", "3a", 0, 0, 0], ["In", "18f", 0.0247, 0.27, 0.3679], ["In", "18f", 0.074, 0.5697, 0.6541], ["Sn", "18f", 0.005, 0.1329, 0.6976]], "relaxed_in": "r²SCAN", "starting_structure": "a calculated one from the Alexandria database"}, "ground_state": {"method": "r²SCAN", "program": "our DFT code", "energy_above_hull_meV_per_atom": 100, "magnetic_order": "none"}, "notes_on_the_results": {"notes": ["Within 1.5 eV of the Fermi level the density of states, per eV and atom and averaged over about 0.1 eV, is highest (0.52) at +1.10 eV. Within 1.5 eV of the Fermi level it is lowest (0.42) at −0.75 eV."]}, "run_times": {"this_property": ["Our DFT code, r²SCAN single point with density of states (19 atoms, 5×5×5 k-mesh, 10×10×10 k-mesh for the density of states): 2.3 min on 16 vCPUs (Intel Xeon)."]}}